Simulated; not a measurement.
{"material": "amorphous SiO₂/largely crystalline HfO₂ with an oxide layer of 50% Ca and 50% Pr", "family": "dipole layers between amorphous silica and largely crystalline hafnia", "design": {"dopant": "Pr", "codopant": "Ca", "share": 50}, "added_cations_1e14_per_cm2": {"Ca": 3.63, "Pr": 3.63}, "method": "Learned potentials made this structure. NEP89 quenched the two films, and PET-MAD relaxed them, and then, with every mass set to 25 u, melted the middle of the stack at 5000 K, held it at 3200 K for 4.5 ps, cooled it to 1400 K in 9 ps and then to 100 K, and relaxed it. r²SCAN in our DFT code at 500 eV (PAW, Γ point, dipole correction) then relaxed it for up to 12 steps, towards 0.12 eV/Å. Atoms tagged 0 stayed where the potentials put them, and those tagged 2 moved as one body. The undoped stacks' and crystalline oxides' values were calculated beforehand in our DFT code, with the same PAW files. A threshold shift is the vacuum step of a blank, which is the same stack with a layer of HfO₂, less this stack's. The learned potential is poor for open 4f shells, so it melted La in place of Pr, and only the DFT relaxation tells the two apart. There Pr is trivalent, with its 4f electrons held in the core, so their levels are left out of the gap.", "check_against_measurements": "This method missed its check: for six elements, differences between mean shifts were 0.32 V off, where 0.25 was allowed and predicting no change gives 0.44. That supports a large change's direction, and not its size. The other quantities are unchecked. No measured shift was compared for Ca. No measured shift was compared for Pr.", "limits": "There is no silicon channel, gate metal or fixed charge, and the layer was put at the interface by hand. The potentials have no explicit long-range electrostatics. PET-MAD's energies favour large dipoles more than r²SCAN's do, so it probably exaggerates differences between layers. The slab's free faces can set its gap. The melt's height is fixed by an assumed volume for each oxide, which the added thickness mostly repeats.", "note": "This is one small glass. Its step scatters from glass to glass by 0.6 to 1.2 V, depending on the layer, so only the mean of many is a prediction. A state's shares are as our DFT code divides it among the atoms, and another division would give other shares.", "caution": "Some of these results are doubtful; see the notes after them.", "zero_of_the_shifts": "The blank only adds HfO₂ to HfO₂, which should shift nothing, yet its vacuum step lies 0.26 ± 0.05 V from that of the stack with no layer, for an unknown cause. So the zero of these shifts is unsure by about that much, and those from the blank were mostly more negative than the measured ones.", "threshold_shift_of_all_cells_V": {"mean": -0.807, "standard_error": 0.086, "cells": 125, "mean_from_the_stack_with_no_layer": -0.549}, "r2SCAN": {"vacuum_step_hafnia_less_silica_eV": 0.209, "slab_gap_eV": 3.705, "highest_filled_state_shares": {"Si": 0.0, "O": 0.95, "Hf": 0.05, "Pr": 0.0, "Ca": 0.0}, "lowest_empty_state_shares": {"Si": 0.1, "O": 0.51, "Hf": 0.01, "Pr": 0.39, "Ca": 0.01}, "threshold_shift_V": -1.45, "largest_force_left_eV_per_angstrom": 0.115, "dopants": {"Ca": {"effective_coordination_number": 5.18, "oxygen_bond_angstrom": 2.368, "share_of_its_oxygens_on_Si": 0.45, "share_of_its_oxygens_on_Hf": 0.55}, "Pr": {"effective_coordination_number": 5.03, "oxygen_bond_angstrom": 2.375, "share_of_its_oxygens_on_Si": 0.38, "share_of_its_oxygens_on_Hf": 0.67}}, "Si_O_Si_bridges": 44, "oxygens_on_one_Si": 8, "O_O_bonds": 0}, "structure_from_the_learned_potentials": {"cell_angstrom": [10.5, 10.5, 29.0], "elements": "Si Si O O O O Si Si O Si Si Si O O Si O O O O O Si Si Si O Si Si O O Si Si O Si O O O O O Si Si O O O O O O O O O O O Si O Si O O O Si O O O Si O O O O O O O O Si Si O O O O O Hf Hf Hf O O O Hf O O O O O Hf O Hf O Hf O O O O Hf O O Hf O Hf Hf Hf O O Hf Hf O Hf O O O O O Hf O O O O O Hf Hf Hf O Hf O Hf O O O O O O Hf O O O O O Hf O Hf Pr O O O Pr Ca Ca O O O O O Pr O Pr Ca Ca O", "tags": "111011101000100000101010100111110001000011100110010010100101111001100101112111111212122221212121122212221112112222121112212121122211112222221121111111111111111111", "positions_angstrom": [[1.63, 0.22, 12.703], [8.115, 1.053, 9.323], [1.93, 5.702, 9.725], [2.651, 1.291, 7.384], [1.532, 9.589, 13.821], [8.72, 9.405, 12.394], [4.75, 7.908, 12.334], [8.625, 1.405, 6.275], [7.949, 7.001, 12.826], [2.862, 2.906, 7.315], [1.826, 6.92, 8.668], [10.411, 3.842, 6.225], [5.33, 6.385, 12.288], [6.499, 3.457, 7.548], [7.624, 4.631, 7.592], [4.256, 3.054, 6.393], [7.015, 5.874, 6.768], [8.949, 10.359, 5.852], [6.102, 8.867, 12.374], [7.37, 8.236, 5.726], [9.142, 0.43, 11.996], [3.783, 0.12, 7.422], [2.684, 4.339, 10.133], [3.461, 9.398, 6.391], [7.608, 8.304, 11.98], [7.291, 8.768, 8.933], [8.755, 1.414, 7.918], [0.186, 3.344, 13.234], [9.879, 4.692, 12.664], [7.802, 3.955, 10.429], [7.939, 1.313, 12.68], [5.179, 4.826, 12.029], [2.096, 7.242, 5.522], [6.136, 8.044, 8.043], [7.091, 1.838, 5.789], [4.072, 4.627, 10.886], [9.135, 4.276, 7.138], [0.604, 6.722, 6.009], [6.324, 7.329, 6.579], [3.176, 3.6, 8.773], [2.378, 1.692, 13.118], [0.153, 0.745, 12.333], [7.436, 2.383, 9.998], [7.843, 4.937, 9.156], [9.776, 2.42, 5.643], [7.561, 8.06, 10.362], [1.731, 8.328, 9.518], [1.421, 3.504, 6.808], [3.222, 7.095, 7.844], [9.093, 4.11, 11.341], [3.409, 7.758, 6.366], [8.639, 8.682, 7.974], [8.408, 6.523, 14.347], [4.869, 7.239, 5.857], [3.979, 8.263, 10.942], [10.0, 7.893, 5.744], [8.78, 8.806, 6.325], [2.426, 10.298, 11.277], [7.026, 10.352, 9.181], [8.878, 4.929, 13.989], [1.776, 3.239, 12.789], [5.064, 3.769, 13.243], [1.837, 3.389, 11.137], [5.224, 0.85, 7.197], [3.758, 9.966, 8.883], [2.487, 4.427, 13.563], [6.516, 4.196, 11.35], [0.204, 5.249, 5.388], [0.657, 6.54, 7.626], [2.948, 9.243, 10.139], [5.748, 2.313, 6.676], [9.189, 0.544, 10.376], [1.001, 4.35, 17.777], [6.379, 2.554, 19.9], [8.015, 2.589, 23.606], [8.998, 9.598, 19.727], [7.55, 9.637, 18.116], [5.174, 4.28, 19.482], [5.099, 7.976, 19.527], [8.919, 4.096, 17.589], [3.009, 2.787, 16.364], [2.765, 6.093, 23.6], [10.101, 7.846, 19.408], [10.456, 2.592, 23.549], [8.678, 0.831, 17.881], [8.017, 6.087, 23.601], [2.758, 9.592, 23.604], [10.41, 7.844, 21.592], [9.161, 7.84, 23.179], [3.537, 7.502, 18.377], [6.574, 9.588, 22.079], [1.067, 2.532, 19.801], [9.162, 0.838, 23.181], [1.122, 6.122, 19.827], [7.687, 4.335, 21.79], [8.895, 8.174, 17.698], [9.608, 0.935, 14.977], [3.908, 0.84, 23.179], [5.16, 0.839, 21.594], [7.69, 0.836, 21.793], [2.472, 2.9, 18.34], [5.161, 7.838, 21.592], [3.908, 7.841, 23.176], [3.911, 4.341, 23.181], [10.13, 0.782, 19.407], [6.348, 9.648, 19.902], [9.04, 2.602, 19.617], [1.325, 6.093, 22.073], [7.64, 0.885, 14.86], [5.997, 6.127, 19.91], [6.575, 6.087, 22.078], [7.688, 7.84, 21.791], [5.16, 4.339, 21.596], [10.412, 0.84, 21.593], [1.064, 9.533, 19.974], [10.457, 6.092, 23.546], [2.093, 6.148, 17.891], [7.14, 6.516, 15.35], [7.5, 2.466, 15.947], [2.438, 7.844, 21.785], [2.44, 0.843, 21.788], [3.832, 9.606, 19.765], [6.574, 2.586, 22.079], [7.567, 2.61, 18.07], [1.322, 9.593, 22.074], [3.316, 9.407, 16.459], [4.865, 0.884, 19.525], [10.452, 9.593, 23.549], [1.325, 2.592, 22.076], [2.763, 2.592, 23.605], [5.969, 0.87, 17.819], [0.763, 0.268, 17.748], [9.065, 6.089, 19.455], [6.208, 4.184, 17.813], [5.199, 9.588, 23.547], [9.162, 4.337, 23.177], [5.205, 2.588, 23.553], [5.207, 6.092, 23.552], [8.01, 9.589, 23.612], [2.439, 4.342, 21.79], [3.484, 4.746, 18.464], [10.098, 4.347, 19.343], [10.411, 4.338, 21.591], [2.354, 9.517, 18.338], [10.213, 9.423, 15.9], [3.24, 0.934, 18.201], [3.882, 2.679, 19.79], [7.486, 9.77, 15.95], [5.642, 1.757, 12.15], [9.714, 3.232, 15.567], [3.894, 4.392, 15.179], [2.861, 6.27, 15.971], [3.89, 7.973, 13.669], [0.988, 7.922, 17.788], [5.637, 0.965, 14.103], [9.743, 7.317, 14.838], [4.751, 7.718, 15.908], [6.15, 8.056, 17.814], [4.182, 0.925, 15.979], [7.651, 6.105, 17.619], [1.554, 7.031, 13.806], [0.29, 5.932, 12.392]]}, "structure_after_r2SCAN": {"cell_angstrom": [10.5, 10.5, 29.0], "elements": "Si Si O O O O Si Si O Si Si Si O O Si O O O O O Si Si Si O Si Si O O Si Si O Si O O O O O Si Si O O O O O O O O O O O Si O Si O O O Si O O O Si O O O O O O O O Si Si O O O O O Hf Hf Hf O O O Hf O O O O O Hf O Hf O Hf O O O O Hf O O Hf O Hf Hf Hf O O Hf Hf O Hf O O O O O Hf O O O O O Hf Hf Hf O Hf O Hf O O O O O O Hf O O O O O Hf O Hf Pr O O O Pr Ca Ca O O O O O Pr O Pr Ca Ca O", "tags": "111011101000100000101010100111110001000011100110010010100101111001100101112111111212122221212121122212221112112222121112212121122211112222221121111111111111111111", "positions_angstrom": [[1.688, 0.216, 12.668], [8.126, 1.044, 9.321], [1.947, 5.695, 9.707], [2.651, 1.291, 7.384], [1.499, 9.579, 13.762], [8.794, 9.426, 12.327], [4.818, 7.919, 12.26], [8.625, 1.405, 6.275], [8.05, 6.991, 12.721], [2.862, 2.906, 7.315], [1.826, 6.92, 8.668], [10.411, 3.842, 6.225], [5.367, 6.384, 12.316], [6.499, 3.457, 7.548], [7.624, 4.631, 7.592], [4.256, 3.054, 6.393], [7.015, 5.874, 6.768], [8.949, 10.359, 5.852], [6.176, 8.863, 12.294], [7.37, 8.236, 5.726], [9.238, 0.439, 11.915], [3.783, 0.12, 7.422], [2.732, 4.356, 10.135], [3.461, 9.398, 6.391], [7.686, 8.313, 11.931], [7.291, 8.768, 8.933], [8.755, 1.414, 7.918], [0.294, 3.355, 13.189], [9.982, 4.69, 12.598], [7.864, 3.953, 10.426], [8.056, 1.358, 12.563], [5.231, 4.835, 11.999], [2.096, 7.242, 5.522], [6.136, 8.044, 8.043], [7.091, 1.838, 5.789], [4.145, 4.677, 10.828], [9.135, 4.276, 7.138], [0.604, 6.722, 6.009], [6.324, 7.329, 6.579], [3.176, 3.6, 8.773], [2.454, 1.665, 13.096], [0.259, 0.767, 12.18], [7.469, 2.384, 9.99], [7.843, 4.937, 9.156], [9.776, 2.42, 5.643], [7.613, 8.039, 10.322], [1.742, 8.325, 9.516], [1.421, 3.504, 6.808], [3.222, 7.095, 7.844], [9.188, 4.081, 11.283], [3.409, 7.758, 6.366], [8.639, 8.682, 7.974], [8.493, 6.529, 14.253], [4.869, 7.239, 5.857], [4.071, 8.209, 10.834], [10.0, 7.893, 5.744], [8.78, 8.806, 6.325], [2.523, 10.246, 11.286], [7.026, 10.352, 9.181], [8.97, 4.94, 13.898], [1.88, 3.226, 12.764], [5.132, 3.752, 13.188], [1.932, 3.352, 11.11], [5.224, 0.85, 7.197], [3.758, 9.966, 8.883], [2.616, 4.431, 13.474], [6.588, 4.226, 11.337], [0.204, 5.249, 5.388], [0.657, 6.54, 7.626], [2.99, 9.204, 10.128], [5.748, 2.313, 6.676], [9.251, 0.506, 10.291], [1.065, 4.424, 17.541], [6.467, 2.651, 19.66], [8.126, 2.688, 23.37], [9.1, 9.698, 19.519], [7.67, 9.724, 17.922], [5.245, 4.372, 19.245], [5.195, 8.074, 19.298], [8.984, 4.233, 17.432], [3.028, 2.832, 16.144], [2.876, 6.193, 23.364], [10.208, 7.942, 19.202], [10.568, 2.691, 23.313], [8.762, 0.946, 17.695], [8.128, 6.187, 23.365], [2.87, 9.692, 23.368], [10.522, 7.944, 21.356], [9.273, 7.94, 22.943], [3.638, 7.559, 18.148], [6.686, 9.688, 21.843], [1.157, 2.626, 19.58], [9.274, 0.937, 22.945], [1.234, 6.216, 19.593], [7.799, 4.435, 21.553], [8.987, 8.228, 17.534], [9.762, 1.03, 14.791], [4.02, 0.94, 22.943], [5.272, 0.938, 21.358], [7.801, 0.936, 21.557], [2.552, 2.975, 18.124], [5.272, 7.938, 21.356], [4.02, 7.941, 22.94], [4.022, 4.44, 22.945], [10.226, 0.888, 19.196], [6.447, 9.75, 19.674], [9.129, 2.709, 19.427], [1.436, 6.193, 21.837], [7.808, 0.97, 14.74], [6.099, 6.219, 19.642], [6.686, 6.187, 21.842], [7.8, 7.94, 21.555], [5.272, 4.439, 21.36], [10.523, 0.94, 21.357], [1.166, 9.626, 19.745], [10.569, 6.192, 23.31], [2.162, 6.226, 17.677], [7.196, 6.565, 15.21], [7.669, 2.579, 15.774], [2.55, 7.944, 21.549], [2.551, 0.943, 21.552], [3.934, 9.688, 19.528], [6.685, 2.686, 21.843], [7.662, 2.728, 17.869], [1.434, 9.693, 21.838], [3.4, 9.494, 16.25], [4.961, 0.974, 19.297], [10.564, 9.693, 23.312], [1.437, 2.692, 21.84], [2.875, 2.692, 23.369], [6.041, 0.936, 17.557], [0.842, 0.356, 17.528], [9.172, 6.19, 19.299], [6.248, 4.247, 17.559], [5.311, 9.688, 23.31], [9.273, 4.437, 22.94], [5.317, 2.688, 23.317], [5.319, 6.192, 23.316], [8.121, 9.689, 23.376], [2.551, 4.442, 21.553], [3.57, 4.823, 18.192], [10.188, 4.444, 19.148], [10.523, 4.438, 21.355], [2.447, 9.611, 18.119], [10.282, 9.462, 15.737], [3.312, 1.021, 18.016], [3.974, 2.775, 19.559], [7.754, 9.814, 15.767], [5.772, 1.803, 12.083], [9.914, 3.274, 15.505], [4.026, 4.445, 15.123], [2.916, 6.332, 15.753], [3.915, 8.096, 13.545], [1.085, 8.017, 17.553], [5.789, 0.941, 14.034], [9.836, 7.307, 14.728], [4.781, 7.765, 15.764], [6.238, 8.19, 17.583], [4.288, 0.999, 15.819], [7.715, 6.209, 17.484], [1.633, 7.025, 13.752], [0.408, 5.909, 12.289]]}, "notes_on_the_results": {"known_limit": "Where our DFT code holds a lanthanide's 4f shell in the core, it uses pslibrary's PAW files with an added f projector. That projector was set by agreement with VASP, so a repeat in VASP isn't wholly independent. "}, "run_times": ["melt and quench of 2 cells with the learned potential PET-MAD, 64 runs (162 atoms): 2,072 to 5,404 s each on 4 vCPUs (AMD EPYC, Intel Xeon).", "r²SCAN relaxation in our DFT code, 126 runs (162 atoms): 146 to 1,388 s each on 16 vCPUs (AMD EPYC, Intel Xeon).", "HSE06 single point in our DFT code, 4 runs (162 atoms): 453 to 1,267 s each on 16 vCPUs (AMD EPYC, Intel Xeon)."]}